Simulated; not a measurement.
{"formula": "CrMn2B4", "space_group": "Immm", "property": "magnetic ground state among collinear orders", "method": {"name": "r²SCAN", "program": "dft", "known_error": "On metals of V to Ni other than oxides and halides in our tests, it told rightly whether a magnet has a net moment or is an antiferromagnet in 82 of 96, made strong magnets' net moments 14% too large on average, and gave moments to 13 of 22 that have no magnetic order. Its competing phases and elements may have used any of our builds. Put on one zero, their energies agreed within 0.13 meV per atom in nine of ten, but about one magnetic run in fifty ended in another state."}, "notes": ["The moments are spins alone, and a site's is that within a sphere whose radius is about 0.4 of its atom's shortest bond.", "A label such as B2 counts that element's sites, in the structure's order.", "Moments that are too large can reverse the polarisation's sign, as they do in iron.", "r²SCAN puts the magnetic metals Cr, Fe and Co too low in energy beside many of their compounds, so one that has been made can seem unstable, most of all where that element is among its competing phases.", "In our tests r²SCAN made most magnetic metals' net moments too large, a few by over half. A weak moment can be several times too large, and even a large one may not be real."], "caution": "Some of these results are doubtful; see the notes after them.", "structure": {"cell": {"a": 2.939, "b": 3.044, "c": 12.681}, "sites": [["Cr", "2a", 0, 0, 0], ["Mn", "4j", 0.5, 0, 0.186], ["B", "4i", 0, 0, 0.4331], ["B", "4j", 0.5, 0, 0.3593]], "relaxed_in": "r²SCAN", "starting_structure": "a calculated one, made by putting other elements into a structure from the Materials Project or the Crystallography Open Database and relaxing it with the learned potential PET-OMat"}, "values": {"magnetic_order": "ferrimagnetic", "kind_of_order_is_decided_in_this_method": true, "net_moment_μB_per_formula_unit": 3.49, "magnetisation_T": 0.72, "site_moments_μB": {"Cr": -1.2, "Mn": 2.33, "B2": -0.06}, "spin_polarisation_at_fermi_level_percent": -42, "list_of_orders": [{"order": "the ground state's order (spins opposed in none of the Mn–Mn pairs at 2.66 Å, all of the Cr–Mn pairs at 2.80 Å and all at 4.27 Å)", "energy_meV_per_magnetic_atom": -19.6}, {"order": "spins opposed in none of the Mn–Mn pairs at 2.66 Å, half of the Cr–Mn pairs at 2.80 Å and half at 4.27 Å (1.6 μB on Cr)", "energy_meV_per_magnetic_atom": -1.4}, {"order": "parallel spins (1.6 μB on Cr)", "energy_meV_per_magnetic_atom": 0}, {"order": "spins opposed in all of the Mn–Mn pairs at 2.66 Å, all of the Cr–Mn pairs at 2.80 Å and none at 4.27 Å (1.7 μB on Cr)", "energy_meV_per_magnetic_atom": 90}]}, "ground_state": {"method": "r²SCAN", "program": "dft", "energy_above_hull_meV_per_atom": 2}, "notes_on_the_results": {"notes": ["By their coarse meshes of k-points, the list's energies can be several meV off.", "The polarisation is averaged over about 0.1 eV, and is negative since it favours the minority spin.", "Spins are parallel out to 2.67 Å, and opposed in all of the Cr–Mn pairs at 2.78 Å and in none of the Cr–Cr pairs at 2.94 Å.", "This is the lowest state found from 18 collinear starts. The list's distances and energies, per Cr or Mn atom, are from rougher runs with fewer k-points, on the structure relaxed from parallel spins. With the two compared states relaxed and with the full k-points, this state lies 23 meV per Cr or Mn atom below parallel spins. The list leaves out further states, from +74 up."]}}